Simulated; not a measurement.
{"material": "amorphous SiO₂/largely crystalline HfO₂ with an oxide layer of 75% Ta and 25% V", "family": "dipole layers between amorphous silica and largely crystalline hafnia", "design": {"dopant": "Ta", "codopant": "V", "share": 25}, "added_cations_1e14_per_cm2": {"Ta": 5.44, "V": 1.81}, "method": "Learned potentials made this structure. NEP89 quenched the two films, and PET-MAD relaxed them, and then, with every mass set to 25 u, melted the middle of the stack at 5000 K, held it at 3200 K for 4.5 ps, cooled it to 1400 K in 9 ps and then to 100 K, and relaxed it. r²SCAN at 500 eV (PAW, Γ point, dipole correction) then relaxed it for up to 12 steps, towards 0.12 eV/Å. Atoms tagged 0 stayed where the potentials put them, and those tagged 2 moved as one body. The undoped stacks' and crystalline oxides' values were calculated beforehand in the DFT code, with the same PAW files. A threshold shift is the vacuum step of a blank, which is the same stack with a layer of HfO₂, less this stack's.", "check_against_measurements": "This method missed its check: for six elements, differences between mean shifts were 0.32 V off, where 0.25 was allowed and predicting no change gives 0.44. That supports a large change's direction, and not its size. The other quantities are unchecked. No measured shift was compared for V.", "limits": "There is no silicon channel, gate metal or fixed charge, and the layer was put at the interface by hand. The potentials have no explicit long-range electrostatics. PET-MAD's energies favour large dipoles more than r²SCAN's do, so it probably exaggerates differences between layers. The slab's free faces can set its gap. The melt's height is fixed by an assumed volume for each oxide, which the added thickness mostly repeats.", "note": "This is one small glass. Its step scatters from glass to glass by 0.6 to 1.2 V, depending on the layer, so only the mean of many is a prediction. A state's shares are as the DFT code divides it among the atoms, and another division would give other shares.", "zero_of_the_shifts": "The blank only adds HfO₂ to HfO₂, which should shift nothing, yet its vacuum step lies 0.26 ± 0.05 V from that of the stack with no layer, for an unknown cause. So the zero of these shifts is unsure by about that much, and those from the blank were mostly more negative than the measured ones. This layer's mean shift is negative from the blank and positive from the stack with no layer, so the calculation doesn't show which way it moves a threshold.", "threshold_shift_of_all_cells_V": {"mean": -0.199, "standard_error": 0.051, "cells": 126, "mean_from_the_stack_with_no_layer": 0.058}, "r2SCAN": {"vacuum_step_hafnia_less_silica_eV": -1.72, "slab_gap_eV": 2.99, "highest_filled_state_shares": {"O": 0.96, "Si": 0.02, "Hf": 0.01, "Ta": 0.01, "V": 0.0}, "lowest_empty_state_shares": {"O": 0.28, "Si": 0.02, "Hf": 0.0, "Ta": 0.05, "V": 0.65}, "threshold_shift_V": -0.186, "largest_force_left_eV_per_angstrom": 0.118, "dopants": {"Ta": {"effective_coordination_number": 4.66, "oxygen_bond_angstrom": 1.917, "share_of_its_oxygens_on_Si": 0.25, "share_of_its_oxygens_on_Hf": 0.5}, "V": {"effective_coordination_number": 3.61, "oxygen_bond_angstrom": 1.695, "share_of_its_oxygens_on_Si": 0.25, "share_of_its_oxygens_on_Hf": 0.0}}, "Si_O_Si_bridges": 42, "oxygens_on_one_Si": 12, "O_O_bonds": 0}, "structure_from_the_learned_potentials": {"cell_angstrom": [10.5, 10.5, 30.0], "elements": "O O O O O Si O Si O O O O Si O Si O Si O Si O O O O Si O Si Si Si O Si O O O Si O Si Si O Si Si O O Si O O Si O Si O O O O O O O Si Si O O O O Si O O O O O O Si O O Si O Hf O O O O Hf Hf O O Hf O O Hf O O Hf O Hf O O O O O Hf O Hf O O O O O O O Hf O O O Hf Hf Hf O O Hf O Hf Hf O O O Hf Hf Hf O O O O O O Hf Hf Hf O O Hf O O O O O O Hf Ta Ta O O O O Ta Ta O O O O O O O O O Ta V O O O O Ta V O O O", "tags": "0001011101010110011000000001011011100000001011011100110001011111101111011222212112112211212122221211222212212112211212122211112221121112111112121111111111111111111111111111", "positions_angstrom": [[1.98, 3.914, 7.956], [7.871, 2.614, 8.074], [5.545, 5.747, 6.578], [5.313, 8.083, 10.431], [4.013, 0.08, 5.998], [6.035, 7.502, 16.101], [4.08, 5.718, 10.237], [0.802, 5.467, 11.381], [9.98, 6.447, 5.196], [9.668, 2.933, 12.85], [4.756, 4.007, 8.345], [8.514, 3.765, 10.511], [0.583, 4.335, 8.685], [7.274, 9.62, 9.704], [2.26, 8.282, 11.776], [0.914, 9.46, 8.935], [7.845, 2.907, 6.459], [1.38, 3.936, 11.661], [2.038, 10.484, 9.588], [8.814, 4.104, 5.937], [8.344, 1.584, 5.623], [6.611, 7.559, 8.255], [1.002, 4.284, 5.542], [5.262, 9.753, 6.614], [1.362, 9.98, 6.421], [8.335, 0.04, 6.146], [10.143, 5.045, 6.036], [2.271, 2.594, 11.357], [5.351, 8.254, 5.99], [6.068, 4.501, 12.352], [10.17, 0.447, 14.045], [2.798, 0.661, 8.249], [1.283, 6.994, 11.63], [7.881, 0.013, 10.917], [2.841, 2.221, 12.854], [9.176, 7.733, 5.834], [5.084, 4.227, 6.776], [10.095, 8.07, 7.131], [2.203, 3.553, 6.368], [0.196, 9.522, 7.487], [6.27, 3.27, 6.208], [4.989, 9.603, 8.201], [6.068, 10.253, 13.216], [9.394, 0.018, 7.401], [8.64, 1.229, 10.18], [4.515, 4.171, 9.914], [2.123, 1.965, 6.063], [4.749, 6.824, 11.236], [6.605, 0.484, 11.837], [7.565, 4.364, 12.87], [6.756, 10.362, 6.485], [8.835, 9.25, 5.217], [3.622, 7.437, 12.219], [9.004, 9.809, 11.844], [10.26, 2.956, 8.858], [2.582, 0.539, 6.65], [6.294, 7.138, 6.707], [2.654, 9.315, 10.579], [7.734, 7.048, 6.027], [5.789, 6.087, 12.207], [9.817, 5.438, 12.005], [8.907, 4.114, 12.043], [5.185, 3.711, 13.464], [3.432, 3.08, 10.357], [1.676, 1.254, 10.597], [10.331, 5.324, 7.639], [5.798, 3.871, 10.873], [0.847, 5.421, 9.794], [8.777, 2.61, 9.407], [6.143, 0.764, 14.468], [3.7, 4.014, 5.959], [6.032, 8.76, 9.168], [3.577, 5.749, 19.486], [1.799, 7.382, 23.276], [5.296, 0.699, 24.804], [0.048, 1.013, 22.978], [5.295, 3.506, 24.742], [8.868, 5.029, 17.942], [8.799, 2.132, 23.271], [4.238, 9.639, 17.59], [10.278, 10.49, 19.646], [1.796, 0.7, 24.799], [3.505, 3.986, 20.542], [5.546, 0.775, 17.656], [5.3, 8.759, 24.75], [5.299, 7.383, 23.281], [1.786, 1.273, 17.573], [1.827, 2.465, 21.152], [3.549, 10.048, 24.376], [1.855, 7.571, 21.058], [0.05, 10.05, 24.374], [2.871, 8.246, 18.674], [3.548, 1.014, 22.984], [8.799, 5.947, 24.801], [5.294, 5.946, 24.804], [7.052, 8.791, 22.799], [1.722, 1.149, 19.587], [0.048, 6.266, 22.982], [7.076, 0.49, 16.182], [10.381, 7.349, 19.158], [1.797, 5.946, 24.797], [3.548, 6.266, 22.981], [1.795, 3.506, 24.737], [7.048, 6.267, 22.989], [3.324, 9.515, 15.82], [3.542, 3.536, 22.787], [0.046, 4.795, 24.366], [5.307, 8.758, 19.114], [0.048, 8.786, 22.796], [7.527, 0.001, 19.892], [10.456, 3.826, 20.752], [3.544, 4.796, 24.368], [5.297, 2.132, 23.275], [1.661, 4.907, 17.611], [1.527, 4.968, 20.43], [7.05, 10.049, 24.38], [5.158, 2.482, 21.052], [1.797, 2.131, 23.268], [6.938, 8.743, 20.681], [1.801, 8.757, 24.745], [8.797, 3.508, 24.74], [0.043, 3.537, 22.783], [3.604, 9.029, 20.638], [5.364, 6.61, 19.16], [0.174, 8.732, 20.672], [8.807, 8.108, 21.217], [7.046, 3.54, 22.789], [7.048, 1.017, 22.99], [8.8, 8.758, 24.753], [0.622, 2.845, 15.795], [5.33, 10.143, 21.188], [7.046, 4.797, 24.373], [7.214, 3.802, 20.739], [5.65, 1.016, 19.728], [8.851, 2.295, 21.174], [8.803, 0.7, 24.801], [1.766, 6.459, 18.94], [8.593, 0.968, 17.528], [8.822, 4.914, 20.735], [5.261, 7.486, 21.157], [1.858, 10.076, 20.889], [3.557, 8.79, 22.794], [5.983, 9.106, 16.515], [8.799, 7.386, 23.281], [9.007, 9.351, 13.76], [2.04, 3.097, 17.075], [3.418, 3.047, 15.796], [10.496, 2.548, 19.158], [7.572, 7.002, 16.281], [2.19, 7.131, 14.933], [8.907, 1.332, 19.252], [8.811, 6.749, 17.796], [10.372, 7.174, 16.639], [7.4, 7.238, 19.145], [2.002, 9.062, 13.147], [3.055, 2.957, 18.924], [0.152, 5.278, 14.703], [9.975, 7.792, 13.932], [5.18, 6.675, 17.215], [3.661, 0.277, 19.315], [7.138, 9.02, 13.418], [9.835, 2.181, 14.572], [0.478, 6.794, 15.053], [2.81, 4.734, 13.768], [4.572, 9.687, 13.197], [8.443, 9.718, 15.513], [5.66, 4.851, 20.178], [3.51, 8.479, 14.307], [3.561, 3.386, 14.021], [5.095, 7.424, 14.768], [7.182, 2.447, 19.258], [8.213, 2.14, 15.318]]}, "structure_after_r2SCAN": {"cell_angstrom": [10.5, 10.5, 30.0], "elements": "O O O O O Si O Si O O O O Si O Si O Si O Si O O O O Si O Si Si Si O Si O O O Si O Si Si O Si Si O O Si O O Si O Si O O O O O O O Si Si O O O O Si O O O O O O Si O O Si O Hf O O O O Hf Hf O O Hf O O Hf O O Hf O Hf O O O O O Hf O Hf O O O O O O O Hf O O O Hf Hf Hf O O Hf O Hf Hf O O O Hf Hf Hf O O O O O O Hf Hf Hf O O Hf O O O O O O Hf Ta Ta O O O O Ta Ta O O O O O O O O O Ta V O O O O Ta V O O O", "tags": "0001011101010110011000000001011011100000001011011100110001011111101111011222212112112211212122221211222212212112211212122211112221121112111112121111111111111111111111111111", "positions_angstrom": [[1.98, 3.914, 7.956], [7.871, 2.614, 8.074], [5.545, 5.747, 6.578], [5.288, 8.062, 10.418], [4.013, 0.08, 5.998], [6.032, 7.523, 16.164], [4.071, 5.687, 10.271], [0.82, 5.459, 11.386], [9.98, 6.447, 5.196], [9.684, 2.922, 12.877], [4.756, 4.007, 8.345], [8.536, 3.753, 10.528], [0.583, 4.335, 8.685], [7.26, 9.6, 9.753], [2.284, 8.274, 11.797], [0.914, 9.46, 8.935], [7.845, 2.907, 6.459], [1.405, 3.927, 11.653], [2.042, 10.477, 9.591], [8.814, 4.104, 5.937], [8.344, 1.584, 5.623], [6.611, 7.559, 8.255], [1.002, 4.284, 5.542], [5.262, 9.753, 6.614], [1.362, 9.98, 6.421], [8.335, 0.04, 6.146], [10.143, 5.045, 6.036], [2.291, 2.582, 11.363], [5.351, 8.254, 5.99], [6.088, 4.495, 12.345], [10.177, 0.46, 14.127], [2.798, 0.661, 8.249], [1.315, 6.979, 11.644], [7.87, 0.016, 10.949], [2.851, 2.225, 12.877], [9.176, 7.733, 5.834], [5.084, 4.227, 6.776], [10.095, 8.07, 7.131], [2.203, 3.553, 6.368], [0.196, 9.522, 7.487], [6.27, 3.27, 6.208], [4.989, 9.603, 8.201], [6.08, 10.26, 13.267], [9.394, 0.018, 7.401], [8.615, 1.223, 10.182], [4.53, 4.152, 9.918], [2.123, 1.965, 6.063], [4.75, 6.808, 11.244], [6.604, 0.489, 11.881], [7.581, 4.358, 12.879], [6.756, 10.362, 6.485], [8.835, 9.25, 5.217], [3.646, 7.435, 12.244], [9.0, 9.834, 11.894], [10.26, 2.956, 8.858], [2.582, 0.539, 6.65], [6.294, 7.138, 6.707], [2.654, 9.306, 10.588], [7.734, 7.048, 6.027], [5.814, 6.082, 12.2], [9.843, 5.422, 12.027], [8.928, 4.1, 12.059], [5.188, 3.718, 13.457], [3.462, 3.049, 10.371], [1.681, 1.244, 10.607], [10.331, 5.324, 7.639], [5.828, 3.864, 10.865], [0.84, 5.416, 9.8], [8.778, 2.606, 9.409], [6.163, 0.774, 14.519], [3.7, 4.014, 5.959], [6.026, 8.754, 9.172], [3.584, 5.809, 19.618], [1.811, 7.435, 23.351], [5.308, 0.752, 24.879], [0.06, 1.065, 23.052], [5.308, 3.559, 24.817], [8.862, 5.056, 18.04], [8.812, 2.185, 23.346], [4.24, 9.662, 17.658], [10.287, 10.52, 19.714], [1.808, 0.752, 24.874], [3.511, 4.019, 20.612], [5.565, 0.789, 17.723], [5.312, 8.812, 24.825], [5.312, 7.436, 23.355], [1.859, 1.288, 17.64], [1.836, 2.51, 21.219], [3.562, 10.1, 24.45], [1.857, 7.615, 21.136], [0.062, 10.102, 24.448], [2.875, 8.275, 18.748], [3.56, 1.066, 23.059], [8.811, 5.999, 24.876], [5.306, 5.998, 24.878], [7.065, 8.844, 22.874], [1.739, 1.181, 19.654], [0.06, 6.318, 23.057], [7.088, 0.496, 16.236], [10.396, 7.395, 19.217], [1.809, 5.998, 24.872], [3.56, 6.319, 23.056], [1.807, 3.559, 24.811], [7.06, 6.32, 23.063], [3.341, 9.506, 15.871], [3.554, 3.588, 22.861], [0.058, 4.848, 24.441], [5.309, 8.783, 19.178], [0.06, 8.839, 22.87], [7.534, 0.032, 19.947], [10.464, 3.845, 20.819], [3.557, 4.849, 24.443], [5.309, 2.184, 23.35], [1.724, 4.924, 17.67], [1.511, 5.004, 20.478], [7.062, 10.102, 24.455], [5.18, 2.525, 21.128], [1.809, 2.184, 23.343], [6.949, 8.783, 20.751], [1.814, 8.81, 24.82], [8.809, 3.56, 24.815], [0.056, 3.59, 22.858], [3.607, 9.063, 20.713], [5.371, 6.643, 19.227], [0.181, 8.769, 20.741], [8.82, 8.154, 21.292], [7.059, 3.593, 22.864], [7.061, 1.07, 23.065], [8.812, 8.811, 24.828], [0.646, 2.846, 15.868], [5.343, 10.181, 21.248], [7.059, 4.849, 24.448], [7.228, 3.833, 20.808], [5.653, 1.056, 19.79], [8.868, 2.319, 21.236], [8.815, 0.753, 24.876], [1.775, 6.483, 19.004], [8.605, 0.97, 17.588], [8.837, 4.936, 20.823], [5.279, 7.521, 21.228], [1.867, 10.122, 20.962], [3.569, 8.842, 22.869], [5.986, 9.123, 16.584], [8.812, 7.438, 23.356], [9.028, 9.363, 13.809], [2.073, 3.116, 17.116], [3.434, 3.069, 15.813], [10.515, 2.575, 19.206], [7.568, 7.014, 16.356], [2.188, 7.126, 14.973], [8.915, 1.359, 19.307], [8.816, 6.773, 17.868], [10.387, 7.143, 16.692], [7.415, 7.283, 19.213], [2.015, 9.049, 13.17], [3.091, 2.995, 18.997], [0.156, 5.255, 14.743], [9.985, 7.787, 13.987], [5.163, 6.71, 17.281], [3.675, 0.303, 19.39], [7.152, 9.034, 13.473], [9.861, 2.208, 14.619], [0.482, 6.774, 15.098], [2.808, 4.731, 13.763], [4.581, 9.696, 13.256], [8.438, 9.711, 15.563], [5.699, 4.876, 20.197], [3.518, 8.482, 14.352], [3.571, 3.391, 14.031], [5.106, 7.437, 14.818], [7.203, 2.48, 19.321], [8.243, 2.142, 15.362]]}, "run_times": ["melt and quench of 2 cells with the learned potential PET-MAD, 64 runs (172 atoms): 2,149 to 5,078 s each on 4 vCPUs (AMD EPYC, Intel Xeon).", "r²SCAN relaxation, 128 runs (172 atoms): 144 to 738 s each on 16 vCPUs (AMD EPYC, Intel Xeon).", "HSE06 single point, 4 runs (172 atoms): 580 to 1,245 s each on 16 vCPUs (AMD EPYC, Intel Xeon)."]}